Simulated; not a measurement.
{"material": "amorphous Si₁O₁.₄₅N₀.₃₆ on Si₃Ge", "family": "amorphous insulators on silicon, germanium and other cubic channels", "design": {"channel": "Si3Ge", "host": "Si", "guest": "Si", "share": 0.2, "nitrogen": 0.2}, "what": "band alignment of amorphous Si₁O₁.₄₅N₀.₃₆ and Si₃Ge(001), as the mean of 10 stacks", "method": "A stack is periodic, with two abrupt interfaces on Si₃Ge(001), and has no native oxide, interlayer, hydrogen or fixed charge. The insulator has just enough extra anions to take the electrons of the faces' cut bonds. The channel is an unstrained, ordered cell of eight atoms, and not a random alloy. The insulator was melted and quenched between the faces by the learned potential PET-MAD, with every mass set to 25 u, under restraints that keep the channel whole, its back bonds free of anions, the anions apart and the film unpolarised. Then r²SCAN relaxed it for up to about eight steps at one k-point, with the channel's inner planes held, and lined up the two sides by the potentials at their atoms. The insulator's edges are medians over 6 cells of the glass alone, which PET-MAD quenched and r²SCAN relaxed. They are from PBE0 with 1/ε∞ of exact exchange, in one snapshot of PET-MAD's zero-point and 300 K vibrations. The channel's edges are HSE06's at r²SCAN's lattice, with the valence edge raised as spin–orbit coupling raises r²SCAN's. The code is our DFT code, but for the channel's lattice and spin–orbit shift and the glass's ε∞, which are VASP's. The optical permittivity is from r²SCAN in VASP.", "check_against_measurements": {"summary": "This method failed its check, against internal photoemission from one group on 12 channels and photoemission from seven groups on silicon. Between channels, a change in the insulator's conduction edge over the channel's valence edge was 0.68 eV off (root mean square), where 0.5 was allowed and predicting no change gives 0.70. A change of insulator was 0.69 eV off for electrons, against 0.64, and 0.87 for holes, against 0.92. Without silica, both were about twice as far off as predicting no change. Against internal photoemission, the conduction edges of insulators other than silica lay 0.5 eV too low on silicon, on average, and 0.5 eV too high on germanium. Barriers for holes were 0.7 eV too high on average, and Al₂O₃'s and HfO₂'s on silicon 0.9 to 2.3 eV too high. Nine of the alloy channels weren't compared, SiGe among them. The channel's gap, which the barrier for electrons subtracts, is unchecked, as are the density, the permittivity and the bonds.", "properties": {}}, "caveats": ["The potential feels no long-range field, and it sets where the ions near the interface end up, and so the interface's dipole. Melting eight pairs again in r²SCAN moved their mean barriers by up to 0.7 eV, and the standard errors leave that out.", "A stack has a gap if r²SCAN gives it over 0.3 eV at its one k-point. The others are averaged in, and the mean is unsound if they are the majority.", "By our own rule, a cell is partly crystallised if its cations' strongest Bragg peak is over half a perfect crystal's. Glassy ones have 0.15 to 0.4 of it, and some lie between.", "The hybrid's gaps of these glasses can miss those of real films by about 2 eV either way. Silica's is 9.9 eV against a measured 8.9 (Afanas'ev and Stesmans, 2000)."], "against_photoemission": "This very pair wasn't compared. In the check's SiO₂ on Si, the insulator's conduction edge over the channel's valence edge is 0.11 eV below the median of 3 series of measurements (whose values span 0.2 eV), and the barrier for holes is 1.13 eV above the median of 5 series of measurements (whose values span 0.5 eV). Nitrogen moves the valence edge, and this design may miss by another amount.", "percent_of_stacks_with_a_gap": 80.0, "channel_gap_ev": 0.915, "values": {"electron_barrier_ev": 3.09, "hole_barrier_ev": 3.392, "insulator_gap_ev": 7.397, "density_g_cm3": 2.407, "optical_permittivity": 2.474}, "standard_errors_of_sampling": {"electron_barrier_ev": 0.285, "hole_barrier_ev": 0.274, "insulator_gap_ev": 0.195, "density_g_cm3": 0.061, "optical_permittivity": 0.042}, "standard_deviation_between_stacks_ev": 0.809, "with_the_glass_edges_from": {"r2scan": {"electron_barrier_ev": 2.41, "hole_barrier_ev": 1.486}, "hse06": {"electron_barrier_ev": 2.684, "hole_barrier_ev": 2.225}, "dielectric_dependent_pbe0_at_rest": {"electron_barrier_ev": 3.546, "hole_barrier_ev": 3.554}}, "partly_crystallised_but_counted_with_the_rest": {"stacks": "0 of 10", "cells_of_the_glass": "0 of 6"}, "definitions": "The barrier for holes is the channel's valence edge less the insulator's, and that for electrons is the insulator's conduction edge less the channel's. By our own rule, the glass's valence edge passes over one filled level for every 20 anions, which in oxides usually puts it 0.2 to 0.7 eV under the highest, and with nitrogen can put it further. Its conduction edge passes over up to as many empty levels that are spread over fewer than ten atoms.", "run_times": ["r²SCAN and HSE06 on the channel's crystal in our DFT code (8 atoms): 120 s on 16 vCPUs (Intel Xeon).", "melt, quench and vibrations of the glass with PET-MAD, 6 runs (121 atoms): 1,526 to 1,768 s each on 4 vCPUs (Intel Xeon).", "r²SCAN relaxation of the glass in our DFT code, 6 runs (121 atoms): 119 to 493 s each on 16 vCPUs (AMD EPYC, Intel Xeon).", "levels of the glass in our DFT code, once with HSE06 and twice with dielectric-dependent PBE0, 6 runs (121 atoms): 172 to 542 s each on 16 vCPUs (AMD EPYC, Intel Xeon).", "melt and quench of the insulator on the channel with PET-MAD, 10 runs (238 atoms): 683 to 1,544 s each on 16 vCPUs (AMD EPYC, Intel Xeon).", "r²SCAN relaxation of the stack in our DFT code, 10 runs (238 atoms): 141 to 377 s each on 16 vCPUs (AMD EPYC, Intel Xeon)."]}